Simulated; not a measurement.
{"formula": "ScSI", "space_group": "Pmmn", "property": "relaxed structure and ground state", "method": {"name": "PBE0", "program": "dft", "in_general": "The crystal is relaxed with density functional theory in a plane-wave PAW code, using PBE0, a hybrid functional with a quarter of exact exchange, with spin. DFT starts from a learned potential's guess (PET-MAD or PET-OMat) where that lies near the starting structure, and from the starting structure too where the guess goes far. A few collinear magnetic orders are tried wherever a moment survives, and the relaxation keeps the starting symmetry unless such an order lowers it. All this is at 0 K, for perfectly ordered crystals, without zero-point energy, spin–orbit coupling, a Hubbard U or long-range dispersion forces. Here r²SCAN relaxes each crystal first and searches its magnetic orders. PBE0 then relaxes it again on a coarser k-mesh, and its energy is corrected to the usual mesh by the change that r²SCAN shows between the two. In HSE06, where we tested it, that leaves an error of about 2 meV per atom in an insulator, and up to 20 in a metal. Where both functionals give a crystal no moments and a gap of over 0.15 eV, and r²SCAN shows that the coarser mesh displaces its structure, that is corrected in the same way.", "caveats": ["Here k is in the reciprocal axes of the conventional cell. PBE0 is meant for wide gaps. In our tests, those that it put under 5 eV were 0.5 eV too wide on average, though ZnO's and AgCl's were a little too narrow.", "Spin–orbit coupling, which is left out, may narrow this gap. In our tests on 207 iodides, pooled over methods from PBE and r²SCAN to hybrids and G₀W₀, it took 0.2 eV off the gap in the median, and up to 0.5."]}, "values": {"volume_Å3_per_atom": 32.93, "density_g_per_cm3": 3.43, "formation_energy_eV_per_atom": -1.87, "band_gap_eV": 3.56, "least_direct_gap_eV": 3.6, "magnetic_order": "none"}, "structure": {"origin_choice": 2, "cell": {"a": 3.914, "b": 5.075, "c": 9.949}, "sites": [["Sc", "2a", 0.25, 0.25, 0.1028], ["S", "2b", 0.25, 0.75, 0.0658], ["I", "2b", 0.25, 0.75, 0.6847]], "relaxed_in": "PBE0", "starting_structure": "a calculated one, made by putting other elements into a structure from the Materials Project or the Crystallography Open Database and relaxing it with the learned potential PET-OMat", "before_relaxation": {"space_group": "Pmmn", "origin_choice": 2, "cell": {"a": 3.927, "b": 5.105, "c": 10.147}, "sites": [["Sc", "2a", 0.25, 0.25, 0.0992], ["S", "2b", 0.25, 0.75, 0.0671], ["I", "2b", 0.25, 0.75, 0.6909]]}}, "notes_on_the_results": {"notes": ["Relaxed ScSI: space group Pmmn, 6 atoms in the primitive cell, 32.93 Å³ per atom, 3.43 g/cm³", "Neighbours: Sc has 4 S (2 at 2.56 and 2 at 2.58 Å) and 2 I at 2.88 Å [ScS₄I₂ octahedron, angles 85 to 99°]. S has 4 Sc (2 at 2.56 and 2 at 2.58 Å). I has 2 Sc at 2.88 Å (86° apart). The shortest Sc–Sc distance is 3.80 Å.", "The strongest bonds, judged by their lengths, form layers, and the shortest contact between those is I–I at 4.88 Å.", "DFT ends in this structure both from the starting structure and from a learned potential's guess. Those two relaxations were in r²SCAN, from whose result PBE0 went on.", "Formation energy: −1.870 eV per atom, from hcp Sc (space group P6_3/mmc, ferromagnetic in the lowest state that our search found in PBE0, unlike the real metal), orthorhombic S₈ (space group Fddd) and solid I₂ (space group Cmce).", "Magnetism: no moments.", "r²SCAN had relaxed the crystal to 31.14 Å³ per atom.", "Band gap (PBE0): 3.56 eV, indirect, from Γ to a point near k = (0.44, 0.11, 0). The least direct gap is 3.60 eV, at Γ. Spin–orbit coupling, which is left out, may narrow this gap. In our tests on 207 iodides, pooled over methods from PBE and r²SCAN to hybrids and G₀W₀, it took 0.2 eV off the gap in the median, and up to 0.5. On this structure r²SCAN's gap is 2.16 eV, and direct. Here k is in the reciprocal axes of the conventional cell. PBE0 is meant for wide gaps. In our tests, those that it put under 5 eV were 0.5 eV too wide on average, though ZnO's and AgCl's were a little too narrow."]}, "run_times": {"this_calculation": ["r²SCAN single point, 4 runs (6 atoms): from 4 s (24 k-points) to 6 s (192 k-points) on 4 vCPUs (AMD EPYC), summing to 21 s.", "r²SCAN relaxation, 4 runs (6 atoms): from 6 s (36 k-points, 6 steps) to 19 s (210 k-points, 4 steps) on 4 vCPUs, summing to 40 s.", "PBE0 relaxation (6 atoms, 24 k-points, 8 steps): 28 s on 16 vCPUs (AMD EPYC).", "r²SCAN single point with band energies, 2 runs (6 atoms, 48 k-points): 3 s (bands at 14 k-points) and 8 s (bands at 86 k-points) on 4 vCPUs (AMD EPYC).", "PBE0 single point with band energies (6 atoms, 64 k-points, bands at 2 k-points): 53 s on 16 vCPUs (Intel Xeon).", "Together these used 26 vCPU-minutes."]}}